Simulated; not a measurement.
{"material": "amorphous Si₁O₀.₈N₀.₈ on InAs", "family": "amorphous insulators on silicon, germanium and other cubic channels", "design": {"channel": "InAs", "host": "Si", "guest": null, "share": 0.4, "nitrogen": 0.5}, "what": "one periodic stack of amorphous Si₁O₀.₈N₀.₈ and InAs(001), with two interfaces", "formula": "In48As40N62O63Si72", "method": "A stack is periodic, with two abrupt interfaces on InAs(001), and has no native oxide, interlayer, hydrogen or fixed charge. Both of the channel's faces end in In. The insulator has just enough extra anions to take the electrons of the faces' cut bonds. The insulator was melted and quenched between the faces by the learned potential PET-MAD, with every mass set to 25 u, under restraints that keep the channel whole, its back bonds free of anions, the anions apart and the film unpolarised. Then r²SCAN relaxed it for up to about eight steps at one k-point, with the channel's inner planes held, and lined up the two sides by the potentials at their atoms. The insulator's edges are medians over 5 cells of the glass alone, which PET-MAD quenched and r²SCAN relaxed. They are from PBE0 with 1/ε∞ of exact exchange, in one snapshot of PET-MAD's zero-point and 300 K vibrations. The channel's edges are HSE06's at r²SCAN's lattice, with the valence edge raised as spin–orbit coupling raises r²SCAN's. The code is our DFT code, but for the channel's lattice and spin–orbit shift and the glass's ε∞, which are VASP's.", "check_against_measurements": {"summary": "This method failed its check, against internal photoemission from one group on 12 channels and photoemission from seven groups on silicon. Between channels, a change in the insulator's conduction edge over the channel's valence edge was 0.68 eV off (root mean square), where 0.5 was allowed and predicting no change gives 0.70. A change of insulator was 0.69 eV off for electrons, against 0.64, and 0.87 for holes, against 0.92. Without silica, both were about twice as far off as predicting no change. Against internal photoemission, the conduction edges of insulators other than silica lay 0.5 eV too low on silicon, on average, and 0.5 eV too high on germanium. Barriers for holes were 0.7 eV too high on average, and Al₂O₃'s and HfO₂'s on silicon 0.9 to 2.3 eV too high. Nine of the alloy channels weren't compared, SiGe among them. The channel's gap, which the barrier for electrons subtracts, is unchecked, as are the density, the permittivity and the bonds.", "properties": {}}, "caveats": ["The potential feels no long-range field, and it sets where the ions near the interface end up, and so the interface's dipole. Melting eight pairs again in r²SCAN moved their mean barriers by up to 0.7 eV, and the standard errors leave that out.", "A stack has a gap if r²SCAN gives it over 0.3 eV at its one k-point. The others are averaged in, and the mean is unsound if they are the majority.", "By our own rule, a cell is partly crystallised if its cations' strongest Bragg peak is over half a perfect crystal's. Glassy ones have 0.15 to 0.4 of it, and some lie between.", "The hybrid's gaps of these glasses can miss those of real films by about 2 eV either way. Silica's is 9.9 eV against a measured 8.9 (Afanas'ev and Stesmans, 2000)."], "this_stack": {"electron_barrier_ev": 4.275, "hole_barrier_ev": 1.917, "r2scan_gap_at_one_k_point_ev": 0.02}, "mean_of_all_stacks": {"electron_barrier_ev": 4.072, "hole_barrier_ev": 2.12, "percent_with_a_gap": 50.0}, "partly_crystallised": false, "strongest_bragg_peak_of_the_cations": 0.206, "mean_atom_of_the_channel_faces": {"bonds_to_insulator_anions": 1.875, "bonds_to_insulator_cations": 0.312, "bonds_along_the_face": 0.0, "share_with_under_four_bonds": 0.188}, "largest_force_left_ev_angstrom": 0.111, "quench_ps": 13.8, "structure_from_learned_potential": {"lattice_angstrom": [[12.219, 0.0, 0.0], [0.0, 12.219, 0.0], [0.0, 0.0, 34.414]], "sites_fractional": [["In", 0.0602, 0.0484, 0.4457], ["In", 0.2246, 0.2076, 0.4261], ["In", 0.0337, 0.5197, 0.4514], ["In", 0.2673, 0.7584, 0.4343], ["In", 0.4256, 0.0234, 0.455], ["In", 0.7291, 0.2148, 0.4452], ["In", 0.4694, 0.4643, 0.4293], ["In", 0.6829, 0.78, 0.4587], ["As", 0.1185, 0.3772, 0.3996], ["As", 0.3788, 0.1136, 0.3879], ["As", 0.1145, 0.8743, 0.4011], ["As", 0.3819, 0.6241, 0.3899], ["As", 0.635, 0.3662, 0.3992], ["As", 0.8802, 0.1152, 0.4047], ["As", 0.604, 0.8975, 0.4032], ["As", 0.8758, 0.6312, 0.41], ["In", 0.9931, 0.2487, 0.3559], ["In", 0.2393, 0.9875, 0.3524], ["In", 0.9896, 0.7404, 0.3574], ["In", 0.2442, 0.4955, 0.3533], ["In", 0.5052, 0.2528, 0.3522], ["In", 0.75, 0.9936, 0.3574], ["In", 0.513, 0.7596, 0.3538], ["In", 0.7659, 0.51, 0.3581], ["As", 0.125, 0.125, 0.3107], ["As", 0.375, 0.375, 0.3107], ["As", 0.125, 0.625, 0.3107], ["As", 0.375, 0.875, 0.3107], ["As", 0.625, 0.125, 0.3107], ["As", 0.875, 0.375, 0.3107], ["As", 0.625, 0.625, 0.3107], ["As", 0.875, 0.875, 0.3107], ["In", 0.0, 0.0, 0.2663], ["In", 0.25, 0.25, 0.2663], ["In", 0.0, 0.5, 0.2663], ["In", 0.25, 0.75, 0.2663], ["In", 0.5, 0.0, 0.2663], ["In", 0.75, 0.25, 0.2663], ["In", 0.5, 0.5, 0.2663], ["In", 0.75, 0.75, 0.2663], ["As", 0.125, 0.375, 0.2219], ["As", 0.375, 0.125, 0.2219], ["As", 0.125, 0.875, 0.2219], ["As", 0.375, 0.625, 0.2219], ["As", 0.625, 0.375, 0.2219], ["As", 0.875, 0.125, 0.2219], ["As", 0.625, 0.875, 0.2219], ["As", 0.875, 0.625, 0.2219], ["In", 0.0, 0.25, 0.1775], ["In", 0.25, 0.0, 0.1775], ["In", 0.0, 0.75, 0.1775], ["In", 0.25, 0.5, 0.1775], ["In", 0.5, 0.25, 0.1775], ["In", 0.75, 0.0, 0.1775], ["In", 0.5, 0.75, 0.1775], ["In", 0.75, 0.5, 0.1775], ["As", 0.125, 0.125, 0.1331], ["As", 0.375, 0.375, 0.1331], ["As", 0.125, 0.625, 0.1331], ["As", 0.375, 0.875, 0.1331], ["As", 0.625, 0.125, 0.1331], ["As", 0.875, 0.375, 0.1331], ["As", 0.625, 0.625, 0.1331], ["As", 0.875, 0.875, 0.1331], ["In", 0.9928, 0.0053, 0.0903], ["In", 0.2568, 0.2538, 0.086], ["In", 0.0014, 0.5037, 0.0911], ["In", 0.2459, 0.7558, 0.0886], ["In", 0.4991, 0.0037, 0.0858], ["In", 0.7485, 0.2453, 0.0898], ["In", 0.5024, 0.4896, 0.0878], ["In", 0.7552, 0.7507, 0.0878], ["As", 0.1352, 0.3973, 0.0469], ["As", 0.3977, 0.1462, 0.039], ["As", 0.1376, 0.9077, 0.0485], ["As", 0.361, 0.6143, 0.0478], ["As", 0.6268, 0.3582, 0.0427], ["As", 0.8629, 0.1162, 0.0438], ["As", 0.6356, 0.8797, 0.042], ["As", 0.9077, 0.6479, 0.0448], ["In", 0.9926, 0.265, 0.0165], ["In", 0.2551, 0.0394, 0.998], ["In", 0.0293, 0.8078, 0.9956], ["In", 0.203, 0.5591, 0.9931], ["In", 0.5316, 0.2363, 0.9786], ["In", 0.7721, 0.9785, 0.9893], ["In", 0.5099, 0.7313, 0.0126], ["In", 0.7707, 0.5043, 0.0226], ["Si", 0.1049, 0.826, 0.7149], ["Si", 0.2149, 0.1536, 0.5178], ["Si", 0.0131, 0.303, 0.7758], ["O", 0.9893, 0.1268, 0.9349], ["N", 0.0394, 0.4586, 0.5092], ["Si", 0.5798, 0.2604, 0.8552], ["O", 0.337, 0.3762, 0.9071], ["O", 0.3184, 0.1491, 0.792], ["N", 0.0005, 0.0033, 0.8125], ["N", 0.8714, 0.6088, 0.6399], ["Si", 0.9111, 0.8312, 0.9177], ["N", 0.109, 0.5352, 0.94], ["N", 0.263, 0.0863, 0.645], ["N", 0.4243, 0.7123, 0.9603], ["O", 0.6724, 0.3101, 0.5718], ["O", 0.8304, 0.4013, 0.8347], ["Si", 0.6862, 0.402, 0.7204], ["N", 0.1041, 0.0716, 0.5044], ["Si", 0.3318, 0.7645, 0.8814], ["O", 0.5936, 0.8487, 0.7998], ["N", 0.8489, 0.063, 0.6331], ["Si", 0.3544, 0.2985, 0.4981], ["N", 0.124, 0.306, 0.9231], ["O", 0.3756, 0.2335, 0.693], ["O", 0.5737, 0.0875, 0.5426], ["Si", 0.123, 0.6402, 0.6952], ["Si", 0.5118, 0.0434, 0.8715], ["N", 0.5519, 0.7758, 0.5895], ["N", 0.9921, 0.8344, 0.7482], ["N", 0.5899, 0.9273, 0.8767], ["Si", 0.1165, 0.1707, 0.9438], ["Si", 0.2634, 0.2221, 0.6648], ["N", 0.5301, 0.3634, 0.6307], ["N", 0.8221, 0.7448, 0.7937], ["N", 0.3676, 0.8641, 0.4674], ["Si", 0.1676, 0.9876, 0.6598], ["Si", 0.7264, 0.8563, 0.797], ["Si", 0.0211, 0.3058, 0.6856], ["Si", 0.7058, 0.6877, 0.8833], ["O", 0.8828, 0.5502, 0.7722], ["O", 0.3328, 0.8818, 0.9964], ["N", 0.1991, 0.7045, 0.879], ["O", 0.8239, 0.1531, 0.562], ["Si", 0.9815, 0.1414, 0.8161], ["O", 0.2556, 0.3539, 0.7884], ["N", 0.148, 0.2672, 0.6821], ["Si", 0.5722, 0.482, 0.6548], ["Si", 0.8791, 0.6878, 0.5978], ["Si", 0.9363, 0.0822, 0.672], ["N", 0.3558, 0.4221, 0.4719], ["N", 0.1779, 0.7108, 0.7324], ["Si", 0.6334, 0.1464, 0.7275], ["O", 0.8365, 0.7206, 0.7078], ["O", 0.7673, 0.9368, 0.8318], ["Si", 0.5236, 0.0533, 0.5851], ["Si", 0.9191, 0.4822, 0.5338], ["O", 0.0415, 0.4044, 0.8035], ["O", 0.7889, 0.7235, 0.4975], ["N", 0.785, 0.0417, 0.9042], ["N", 0.5065, 0.1457, 0.7502], ["O", 0.097, 0.3963, 0.5798], ["Si", 0.9321, 0.6697, 0.68], ["N", 0.1755, 0.9336, 0.7034], ["Si", 0.8472, 0.4679, 0.6542], ["Si", 0.9853, 0.3409, 0.5975], ["Si", 0.1214, 0.6698, 0.922], ["N", 0.8932, 0.6094, 0.5574], ["N", 0.7116, 0.2458, 0.5044], ["Si", 0.0311, 0.4159, 0.9355], ["N", 0.9725, 0.9377, 0.8913], ["N", 0.2534, 0.513, 0.5341], ["O", 0.9989, 0.2095, 0.6003], ["O", 0.6471, 0.0953, 0.9627], ["Si", 0.2403, 0.6529, 0.7714], ["Si", 0.7769, 0.6191, 0.5262], ["O", 0.3764, 0.7939, 0.5432], ["N", 0.0968, 0.2011, 0.7943], ["N", 0.2283, 0.0796, 0.5614], ["O", 0.9736, 0.7818, 0.5994], ["Si", 0.4656, 0.3798, 0.9199], ["N", 0.615, 0.2761, 0.7099], ["N", 0.5894, 0.1517, 0.8865], ["N", 0.9409, 0.3695, 0.9722], ["N", 0.045, 0.7505, 0.6765], ["Si", 0.7119, 0.0699, 0.6428], ["O", 0.6075, 0.7215, 0.854], ["N", 0.2177, 0.0743, 0.9381], ["O", 0.5634, 0.5844, 0.6259], ["O", 0.8947, 0.0073, 0.7081], ["N", 0.7838, 0.8056, 0.8951], ["Si", 0.8707, 0.492, 0.8658], ["Si", 0.2929, 0.5459, 0.4878], ["O", 0.4009, 0.3791, 0.5691], ["N", 0.6396, 0.9851, 0.6093], ["N", 0.4999, 0.4975, 0.9434], ["Si", 0.1499, 0.4135, 0.5363], ["O", 0.5554, 0.7743, 0.4976], ["O", 0.492, 0.0441, 0.8237], ["O", 0.9936, 0.0174, 0.5717], ["N", 0.7636, 0.8916, 0.7509], ["Si", 0.2267, 0.2327, 0.8084], ["O", 0.5754, 0.1174, 0.4672], ["Si", 0.4509, 0.1435, 0.7961], ["N", 0.7767, 0.5947, 0.856], ["O", 0.5467, 0.3654, 0.8823], ["Si", 0.4209, 0.3009, 0.6073], ["Si", 0.7733, 0.0091, 0.7266], ["O", 0.7326, 0.107, 0.7563], ["N", 0.8859, 0.365, 0.5605], ["O", 0.1228, 0.8699, 0.5509], ["O", 0.2184, 0.6091, 0.6651], ["O", 0.6314, 0.5975, 0.9988], ["Si", 0.2162, 0.3465, 0.8875], ["O", 0.3117, 0.5375, 0.6093], ["Si", 0.9166, 0.1077, 0.5917], ["N", 0.9991, 0.3649, 0.7322], ["N", 0.4153, 0.9628, 0.5915], ["O", 0.4559, 0.5888, 0.559], ["O", 0.2375, 0.2519, 0.8551], ["N", 0.004, 0.5673, 0.704], ["Si", 0.6961, 0.1451, 0.9206], ["N", 0.3331, 0.5601, 0.7594], ["Si", 0.4818, 0.6338, 0.9259], ["Si", 0.3388, 0.4321, 0.766], ["O", 0.7281, 0.3755, 0.766], ["N", 0.1924, 0.9883, 0.8629], ["N", 0.6802, 0.0507, 0.6912], ["N", 0.6276, 0.6421, 0.9216], ["N", 0.9704, 0.5708, 0.8441], ["N", 0.4389, 0.1627, 0.5973], ["N", 0.8927, 0.869, 0.9653], ["Si", 0.3577, 0.5047, 0.5675], ["Si", 0.0713, 0.9396, 0.8558], ["N", 0.6712, 0.599, 0.5538], ["N", 0.1838, 0.7278, 0.9638], ["Si", 0.0854, 0.5026, 0.8291], ["Si", 0.584, 0.1835, 0.509], ["Si", 0.8306, 0.3663, 0.9403], ["Si", 0.4168, 0.8233, 0.5869], ["Si", 0.6331, 0.542, 0.9557], ["N", 0.3167, 0.1642, 0.4805], ["O", 0.6704, 0.1921, 0.6322], ["O", 0.7418, 0.4653, 0.9575], ["N", 0.9132, 0.4334, 0.9066], ["N", 0.9577, 0.3848, 0.6443], ["Si", 0.9244, 0.4847, 0.7326], ["N", 0.3134, 0.8627, 0.9164], ["O", 0.4385, 0.3641, 0.7493], ["Si", 0.9251, 0.0685, 0.8992], ["Si", 0.5684, 0.6305, 0.5803], ["O", 0.1214, 0.1788, 0.9913], ["Si", 0.7318, 0.9303, 0.8782], ["O", 0.8223, 0.5072, 0.5015], ["O", 0.1608, 0.4502, 0.8643], ["Si", 0.1098, 0.0029, 0.5484], ["O", 0.3803, 0.6483, 0.486], ["O", 0.41, 0.8227, 0.8479], ["N", 0.2237, 0.2967, 0.5221], ["Si", 0.102, 0.8118, 0.5939], ["Si", 0.4251, 0.7741, 0.4995], ["N", 0.7548, 0.2632, 0.928], ["O", 0.9981, 0.7268, 0.9175], ["Si", 0.6552, 0.3157, 0.6178], ["O", 0.3048, 0.3016, 0.6288], ["Si", 0.2615, 0.6524, 0.6234], ["Si", 0.2733, 0.9967, 0.9015], ["Si", 0.6603, 0.8496, 0.6001], ["N", 0.5967, 0.4915, 0.7006], ["O", 0.1951, 0.5967, 0.46], ["Si", 0.3134, 0.8, 0.9608], ["Si", 0.7843, 0.3144, 0.8038], ["O", 0.1627, 0.6939, 0.5959], ["Si", 0.8641, 0.6212, 0.8138], ["O", 0.4808, 0.2504, 0.8235], ["O", 0.7723, 0.7847, 0.6009], ["O", 0.4064, 0.6526, 0.8883], ["O", 0.7303, 0.419, 0.6342], ["Si", 0.4738, 0.2618, 0.7222], ["Si", 0.1606, 0.7189, 0.8314], ["Si", 0.5411, 0.831, 0.8436], ["O", 0.9306, 0.2053, 0.6875], ["O", 0.1621, 0.8994, 0.6224], ["N", 0.8964, 0.2332, 0.7919], ["O", 0.0499, 0.0487, 0.6543], ["O", 0.263, 0.7564, 0.8024], ["N", 0.8139, 0.4537, 0.7026], ["Si", 0.3222, 0.0721, 0.6], ["O", 0.6886, 0.2563, 0.8286], ["O", 0.3521, 0.7513, 0.6198], ["Si", 0.8582, 0.7888, 0.7469], ["N", 0.0606, 0.815, 0.8297], ["Si", 0.0096, 0.8832, 0.7923], ["Si", 0.7808, 0.2732, 0.5469], ["O", 0.4821, 0.2717, 0.5109], ["O", 0.3949, 0.0508, 0.8922], ["O", 0.9534, 0.1491, 0.8625], ["N", 0.1444, 0.603, 0.8043]]}, "structure_after_r2scan": {"lattice_angstrom": [[12.219, 0.0, 0.0], [0.0, 12.219, 0.0], [0.0, 0.0, 34.414]], "sites_fractional": [["In", 0.0312, 0.0232, 0.4495], ["In", 0.254, 0.2522, 0.4277], ["In", 0.0225, 0.526, 0.4523], ["In", 0.2609, 0.7567, 0.4339], ["In", 0.4136, 0.0239, 0.4572], ["In", 0.7186, 0.2147, 0.4451], ["In", 0.4734, 0.4727, 0.434], ["In", 0.6644, 0.7859, 0.4607], ["As", 0.1075, 0.3799, 0.4005], ["As", 0.3775, 0.12, 0.3902], ["As", 0.1119, 0.8771, 0.4002], ["As", 0.3803, 0.6237, 0.3913], ["As", 0.6332, 0.3702, 0.4005], ["As", 0.8754, 0.1164, 0.4055], ["As", 0.5962, 0.901, 0.4034], ["As", 0.8713, 0.6364, 0.4104], ["In", 0.9937, 0.2458, 0.3552], ["In", 0.2417, 0.9932, 0.3528], ["In", 0.9865, 0.7386, 0.3566], ["In", 0.2431, 0.4942, 0.3538], ["In", 0.5068, 0.2552, 0.3525], ["In", 0.7466, 0.9898, 0.3574], ["In", 0.5112, 0.7582, 0.3542], ["In", 0.7658, 0.5118, 0.3582], ["As", 0.125, 0.125, 0.3107], ["As", 0.375, 0.375, 0.3107], ["As", 0.125, 0.625, 0.3107], ["As", 0.375, 0.875, 0.3107], ["As", 0.625, 0.125, 0.3107], ["As", 0.875, 0.375, 0.3107], ["As", 0.625, 0.625, 0.3107], ["As", 0.875, 0.875, 0.3107], ["In", 0.0, 0.0, 0.2663], ["In", 0.25, 0.25, 0.2663], ["In", 0.0, 0.5, 0.2663], ["In", 0.25, 0.75, 0.2663], ["In", 0.5, 0.0, 0.2663], ["In", 0.75, 0.25, 0.2663], ["In", 0.5, 0.5, 0.2663], ["In", 0.75, 0.75, 0.2663], ["As", 0.125, 0.375, 0.2219], ["As", 0.375, 0.125, 0.2219], ["As", 0.125, 0.875, 0.2219], ["As", 0.375, 0.625, 0.2219], ["As", 0.625, 0.375, 0.2219], ["As", 0.875, 0.125, 0.2219], ["As", 0.625, 0.875, 0.2219], ["As", 0.875, 0.625, 0.2219], ["In", 0.0, 0.25, 0.1775], ["In", 0.25, 0.0, 0.1775], ["In", 0.0, 0.75, 0.1775], ["In", 0.25, 0.5, 0.1775], ["In", 0.5, 0.25, 0.1775], ["In", 0.75, 0.0, 0.1775], ["In", 0.5, 0.75, 0.1775], ["In", 0.75, 0.5, 0.1775], ["As", 0.125, 0.125, 0.1331], ["As", 0.375, 0.375, 0.1331], ["As", 0.125, 0.625, 0.1331], ["As", 0.375, 0.875, 0.1331], ["As", 0.625, 0.125, 0.1331], ["As", 0.875, 0.375, 0.1331], ["As", 0.625, 0.625, 0.1331], ["As", 0.875, 0.875, 0.1331], ["In", 0.9893, 0.008, 0.0895], ["In", 0.2556, 0.2537, 0.0855], ["In", 0.9998, 0.5056, 0.0903], ["In", 0.2454, 0.7563, 0.0878], ["In", 0.4965, 0.0053, 0.0848], ["In", 0.7461, 0.2467, 0.089], ["In", 0.5003, 0.4919, 0.0872], ["In", 0.7526, 0.7527, 0.0871], ["As", 0.1323, 0.3966, 0.0461], ["As", 0.394, 0.1471, 0.038], ["As", 0.1315, 0.905, 0.0482], ["As", 0.3536, 0.6095, 0.0466], ["As", 0.6203, 0.3575, 0.0422], ["As", 0.8571, 0.1155, 0.0429], ["As", 0.6308, 0.8792, 0.0412], ["As", 0.9031, 0.6481, 0.0436], ["In", 0.9865, 0.2654, 0.016], ["In", 0.2448, 0.0388, 0.9982], ["In", 0.0211, 0.8035, 0.9954], ["In", 0.1942, 0.555, 0.9916], ["In", 0.5268, 0.2368, 0.9767], ["In", 0.7651, 0.9781, 0.9878], ["In", 0.504, 0.7292, 0.0126], ["In", 0.7651, 0.5031, 0.022], ["Si", 0.0911, 0.8254, 0.7144], ["Si", 0.2031, 0.1547, 0.5171], ["Si", 0.0016, 0.302, 0.7753], ["O", 0.98, 0.1261, 0.9351], ["N", 0.0277, 0.4609, 0.5093], ["Si", 0.5685, 0.2594, 0.8546], ["O", 0.3269, 0.3786, 0.9062], ["O", 0.3071, 0.1477, 0.7917], ["N", 0.9929, 0.0029, 0.8125], ["N", 0.8589, 0.6091, 0.6395], ["Si", 0.9025, 0.8307, 0.9173], ["N", 0.0977, 0.5342, 0.9391], ["N", 0.2495, 0.0868, 0.6444], ["N", 0.4169, 0.7132, 0.9603], ["O", 0.6622, 0.3113, 0.571], ["O", 0.8179, 0.4006, 0.8337], ["Si", 0.6742, 0.3988, 0.7199], ["N", 0.0954, 0.0697, 0.5027], ["Si", 0.3234, 0.7617, 0.881], ["O", 0.583, 0.8486, 0.7996], ["N", 0.8366, 0.0604, 0.6321], ["Si", 0.3471, 0.3, 0.5024], ["N", 0.115, 0.3049, 0.9226], ["O", 0.3603, 0.2334, 0.6936], ["O", 0.5629, 0.0859, 0.5426], ["Si", 0.1104, 0.6393, 0.6948], ["Si", 0.503, 0.0421, 0.8711], ["N", 0.5382, 0.7753, 0.5893], ["N", 0.9799, 0.8353, 0.7478], ["N", 0.5808, 0.9264, 0.8766], ["Si", 0.1076, 0.17, 0.9433], ["Si", 0.2509, 0.222, 0.6646], ["N", 0.5178, 0.3634, 0.6297], ["N", 0.8113, 0.7439, 0.7932], ["N", 0.3534, 0.8648, 0.4686], ["Si", 0.155, 0.9875, 0.6591], ["Si", 0.7156, 0.8557, 0.7967], ["Si", 0.005, 0.3044, 0.6845], ["Si", 0.6968, 0.6878, 0.8832], ["O", 0.8708, 0.5492, 0.7716], ["O", 0.3231, 0.8817, 0.996], ["N", 0.1902, 0.7046, 0.8786], ["O", 0.8126, 0.1535, 0.5617], ["Si", 0.9727, 0.1414, 0.8159], ["O", 0.2474, 0.3545, 0.7882], ["N", 0.1329, 0.2654, 0.6812], ["Si", 0.5728, 0.4806, 0.6524], ["Si", 0.8666, 0.6892, 0.5976], ["Si", 0.9224, 0.0797, 0.6713], ["N", 0.3467, 0.4187, 0.472], ["N", 0.1657, 0.7116, 0.7318], ["Si", 0.6205, 0.1452, 0.7268], ["O", 0.8248, 0.721, 0.7073], ["O", 0.7581, 0.9365, 0.8312], ["Si", 0.5107, 0.0523, 0.5849], ["Si", 0.9066, 0.4838, 0.5334], ["O", 0.0318, 0.4065, 0.8009], ["O", 0.7791, 0.7273, 0.496], ["N", 0.7765, 0.0424, 0.9034], ["N", 0.4941, 0.1448, 0.7498], ["O", 0.0844, 0.3978, 0.5798], ["Si", 0.92, 0.6698, 0.6796], ["N", 0.1619, 0.9348, 0.7034], ["Si", 0.8346, 0.4698, 0.6537], ["Si", 0.9727, 0.3409, 0.5968], ["Si", 0.1119, 0.6686, 0.9213], ["N", 0.8779, 0.61, 0.5571], ["N", 0.7025, 0.2441, 0.5042], ["Si", 0.0208, 0.4141, 0.9345], ["N", 0.964, 0.9377, 0.8913], ["N", 0.2418, 0.5129, 0.5337], ["O", 0.9868, 0.2096, 0.6001], ["O", 0.6371, 0.0896, 0.9618], ["Si", 0.2308, 0.6537, 0.7706], ["Si", 0.766, 0.6219, 0.5245], ["O", 0.3593, 0.7911, 0.5444], ["N", 0.0871, 0.2022, 0.794], ["N", 0.2155, 0.0804, 0.5606], ["O", 0.9616, 0.7828, 0.5989], ["Si", 0.4559, 0.3795, 0.9194], ["N", 0.6018, 0.2751, 0.7092], ["N", 0.5791, 0.1514, 0.8862], ["N", 0.932, 0.3688, 0.9718], ["N", 0.0333, 0.7499, 0.676], ["Si", 0.6996, 0.0688, 0.6421], ["O", 0.5991, 0.721, 0.8537], ["N", 0.2083, 0.0724, 0.9376], ["O", 0.5608, 0.5844, 0.6241], ["O", 0.8817, 0.006, 0.7076], ["N", 0.7755, 0.8058, 0.8948], ["Si", 0.8606, 0.49, 0.865], ["Si", 0.2827, 0.5459, 0.4877], ["O", 0.3853, 0.377, 0.568], ["N", 0.626, 0.9845, 0.6092], ["N", 0.4923, 0.4972, 0.9429], ["Si", 0.1373, 0.4144, 0.5363], ["O", 0.5414, 0.7814, 0.5006], ["O", 0.4808, 0.0426, 0.8235], ["O", 0.982, 0.0188, 0.57], ["N", 0.7519, 0.8914, 0.7507], ["Si", 0.2173, 0.2332, 0.8079], ["O", 0.5651, 0.118, 0.4673], ["Si", 0.4394, 0.1412, 0.7958], ["N", 0.7676, 0.5944, 0.8561], ["O", 0.5356, 0.3657, 0.8812], ["Si", 0.4081, 0.3004, 0.607], ["Si", 0.7604, 0.0085, 0.7261], ["O", 0.7201, 0.107, 0.7556], ["N", 0.8746, 0.3657, 0.5597], ["O", 0.1106, 0.8696, 0.5503], ["O", 0.2052, 0.6071, 0.6648], ["O", 0.6243, 0.5968, 0.999], ["Si", 0.2064, 0.3458, 0.8869], ["O", 0.2992, 0.5362, 0.6091], ["Si", 0.9048, 0.1074, 0.5912], ["N", 0.9844, 0.3624, 0.731], ["N", 0.4021, 0.9624, 0.5916], ["O", 0.4441, 0.5866, 0.5591], ["O", 0.2282, 0.2502, 0.8547], ["N", 0.9915, 0.5664, 0.7035], ["Si", 0.686, 0.1436, 0.9202], ["N", 0.3235, 0.5614, 0.7579], ["Si", 0.4739, 0.6332, 0.9257], ["Si", 0.329, 0.4337, 0.7654], ["O", 0.7174, 0.3721, 0.765], ["N", 0.1832, 0.985, 0.8633], ["N", 0.6683, 0.0504, 0.6905], ["N", 0.619, 0.6437, 0.9218], ["N", 0.9599, 0.5684, 0.8429], ["N", 0.4263, 0.1621, 0.597], ["N", 0.8857, 0.8678, 0.9651], ["Si", 0.3451, 0.5043, 0.5673], ["Si", 0.0603, 0.938, 0.8553], ["N", 0.655, 0.6027, 0.5492], ["N", 0.175, 0.7258, 0.9635], ["Si", 0.0754, 0.5018, 0.828], ["Si", 0.5756, 0.1823, 0.5093], ["Si", 0.8203, 0.3655, 0.9404], ["Si", 0.4031, 0.8222, 0.5875], ["Si", 0.6248, 0.5425, 0.9556], ["N", 0.3085, 0.1669, 0.4819], ["O", 0.6605, 0.1919, 0.6315], ["O", 0.7346, 0.4672, 0.9573], ["N", 0.9024, 0.4293, 0.9056], ["N", 0.9421, 0.384, 0.6435], ["Si", 0.912, 0.4845, 0.7323], ["N", 0.3049, 0.8604, 0.9162], ["O", 0.4281, 0.3651, 0.7484], ["Si", 0.9164, 0.0685, 0.899], ["Si", 0.5574, 0.6311, 0.5789], ["O", 0.1144, 0.1773, 0.9908], ["Si", 0.7231, 0.93, 0.8776], ["O", 0.8119, 0.5097, 0.5003], ["O", 0.149, 0.4479, 0.8634], ["Si", 0.099, 0.0026, 0.5478], ["O", 0.3713, 0.6478, 0.4867], ["O", 0.4012, 0.8209, 0.848], ["N", 0.2106, 0.2973, 0.5227], ["Si", 0.0904, 0.8114, 0.5933], ["Si", 0.4107, 0.7755, 0.5009], ["N", 0.7393, 0.263, 0.9311], ["O", 0.9893, 0.7263, 0.9169], ["Si", 0.6411, 0.3133, 0.6166], ["O", 0.2923, 0.3013, 0.6287], ["Si", 0.2491, 0.651, 0.6234], ["Si", 0.266, 0.9946, 0.9016], ["Si", 0.6469, 0.8487, 0.6001], ["N", 0.588, 0.4911, 0.6994], ["O", 0.1869, 0.5957, 0.4592], ["Si", 0.3037, 0.7982, 0.9609], ["Si", 0.7728, 0.312, 0.8033], ["O", 0.1507, 0.6932, 0.5957], ["Si", 0.8524, 0.6203, 0.8135], ["O", 0.4699, 0.2485, 0.8229], ["O", 0.7586, 0.7824, 0.6002], ["O", 0.3966, 0.6499, 0.8886], ["O", 0.7117, 0.4222, 0.6344], ["Si", 0.461, 0.2606, 0.722], ["Si", 0.1524, 0.718, 0.8309], ["Si", 0.5321, 0.83, 0.8434], ["O", 0.9162, 0.2035, 0.6862], ["O", 0.1511, 0.8992, 0.6218], ["N", 0.886, 0.2321, 0.7919], ["O", 0.0364, 0.0459, 0.6538], ["O", 0.2541, 0.7562, 0.8017], ["N", 0.8011, 0.4535, 0.702], ["Si", 0.3094, 0.0723, 0.5995], ["O", 0.6776, 0.2544, 0.8283], ["O", 0.3393, 0.7503, 0.6207], ["Si", 0.846, 0.7889, 0.7466], ["N", 0.0524, 0.8145, 0.8289], ["Si", 0.002, 0.8837, 0.7916], ["Si", 0.7704, 0.2732, 0.5464], ["O", 0.4752, 0.2713, 0.5126], ["O", 0.3863, 0.0483, 0.8921], ["O", 0.9477, 0.1488, 0.8625], ["N", 0.1366, 0.6022, 0.8038]]}, "definitions": "The barrier for holes is the channel's valence edge less the insulator's, and that for electrons is the insulator's conduction edge less the channel's. By our own rule, the glass's valence edge passes over one filled level for every 20 anions, which in oxides usually puts it 0.2 to 0.7 eV under the highest, and with nitrogen can put it further. Its conduction edge passes over up to as many empty levels that are spread over fewer than ten atoms.", "run_times": ["r²SCAN and HSE06 on the channel's crystal in our DFT code (8 atoms): 52 s on 16 vCPUs (AMD EPYC).", "melt, quench and vibrations of the glass with PET-MAD, 6 runs (125 atoms): 1,807 to 3,124 s each on 4 vCPUs (AMD EPYC).", "r²SCAN relaxation of the glass in our DFT code, 5 runs (125 atoms): 89 to 434 s each on 16 vCPUs (AMD EPYC).", "levels of the glass in our DFT code, once with HSE06 and twice with dielectric-dependent PBE0, 5 runs (125 atoms): 281 to 481 s each on 16 vCPUs (AMD EPYC, Intel Xeon).", "r²SCAN relaxation of the glass in our DFT code, with no result: 279 s on 16 vCPUs (AMD EPYC).", "melt and quench of the insulator on the channel with PET-MAD, 10 runs (285 atoms): 1,287 to 1,804 s each on 16 vCPUs (AMD EPYC).", "r²SCAN relaxation of the stack in our DFT code, 10 runs (285 atoms): 273 to 1,124 s each on 16 vCPUs (AMD EPYC, Intel Xeon)."]}